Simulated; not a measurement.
{"formula": "Fe5NiRh2", "space_group": "I4/mmm", "property": "electric field gradients and quadrupole couplings", "method": {"name": "r²SCAN", "program": "our DFT code", "known_error": "In our tests on 74 crystals, none a known magnet or with a U, 83 quadrupole couplings lay typically 10% from the measured ones, but small ones can be far off, and in four salts with nearly degenerate d orbitals Fe's Mössbauer splittings were mostly 1.6 to 3 times too large."}, "notes": ["The gradients are for atoms at rest. Vzz is the tensor's principal value of largest size. A coupling is the size of eQVzz/h, for the isotope's tabulated quadrupole moment Q (Stone, IAEA, INDC(NDS)-0833, 2021). A site's number counts its element's sites in the structure's order.", "The gradient at Ni is less sure than the known error says. In our repeats of gradients over 0.3 × 10²¹ V/m² that passed our other checks, our DFT code's and VASP's sizes differed by over a quarter at 17 of 48 sites of Ni and 12 of 44 of Ir, against 4% of all others.", "The gradients are those of the magnetic state, whose order, uneven filling of the orbitals or slight distortion can give a site a gradient or an asymmetry that the structure's symmetry forbids. Where it makes a site's atoms differ, the largest is given. An NQR line leaves out the hyperfine field of that order, which would split it.", "The remaining notes are on the crystal's structure and ground state.", "r²SCAN puts the magnetic metals Cr, Fe and Co too low in energy beside many of their compounds, so one that has been made can seem unstable, most of all where that element is among its competing phases.", "r²SCAN can give a metal moments that are too large, or that the real one lacks, and can choose the wrong order."], "caution": "Some of these results are doubtful; see the notes after them.", "values": {"sites": {"Fe1": {"Vzz_1e21_V_per_m2": -1.42, "asymmetry": 0.0}, "Fe2": {"Vzz_1e21_V_per_m2": 2.7, "asymmetry": 0.18}, "Ni": {"Vzz_1e21_V_per_m2": 7.87, "asymmetry": 0.0, "Vzz_axis": "along c", "isotope": "61Ni", "quadrupole_coupling_size_MHz": 30.8, "highest_NQR_line_MHz": 15.4}, "Rh": {"Vzz_1e21_V_per_m2": 1.28, "asymmetry": 0.0}}}, "structure": {"cell": {"a": 4.145, "c": 11.661}, "sites": [["Fe", "2a", 0, 0, 0], ["Fe", "8g", 0, 0.5, 0.1191], ["Ni", "2b", 0, 0, 0.5], ["Rh", "4e", 0, 0, 0.2514]], "relaxed_in": "r²SCAN", "starting_structure": "a calculated one from the Alexandria database"}, "ground_state": {"method": "r²SCAN", "program": "our DFT code", "energy_above_hull_meV_per_atom": 39, "magnetic_order": "ferromagnetic"}, "notes_on_the_results": {"notes": ["By Löwdin's projections, Ni's d orbitals hold 8.76 electrons, and dxy + dx²−y² − (dxz + dyz)/2 − dz² is +0.20, with z along the axis of Vzz. These counts move charge from anions to cations, so they compare only between sites with like neighbours, and to about 0.03 electron. A positive imbalance makes Vzz more positive, but uneven p orbitals, which aren't counted, often outweigh it.", "At Fe1, Fe2 and Rh, a coarser mesh of k-points may change the gradient by up to a quarter, or by 0.04 × 10²¹ V/m² where it is small.", "The remaining notes are on the crystal's structure and ground state.", "The ground state leaves out spin–orbit coupling, which is strong on Rh, and can change or remove the moments, and with them the order and any gap."]}, "run_times": {"this_property": ["Our DFT code, r²SCAN single point with electric field gradients, 2 runs (8 atoms, spin-polarised): 55 s (1,944 k-points) and 1.8 min (4,000 k-points) on 16 vCPUs (AMD EPYC).", "Our DFT code, r²SCAN single point (8 atoms, 864 k-points, spin-polarised): 1.7 min on 4 vCPUs (AMD EPYC).", "Together these used 49 vCPU-minutes."]}}